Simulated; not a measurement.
{"formula": "HfTi2AuC", "space_group": "P4/mmm", "property": "plasma frequency and Fermi velocity", "method": {"name": "r²SCAN", "program": "The DFT code and BoltzTraP2 26.3.1", "known_error": "In our tests on 28 metals, its plasma frequencies missed the measured ones by 13% in the median and were mostly too high, most of all in the magnets Fe and FeSn, at 1.7 and 2.6 times the measured."}, "notes": ["BoltzTraP2 interpolated the bands from 612 irreducible k-points. The sums over the Fermi surface are at 300 K, without spin–orbit coupling. The plasma frequency is Drude's, unscreened. All electrons are taken to have one mean free path λ, which isn't calculated. Correlations that make electrons heavier are left out."], "values": {"plasma_frequency_eV": 2.74, "rms_fermi_velocity_1e5_m_per_s": 3.59, "resistivity_times_mean_free_path_1e-16_ohm_m2": 24.8, "lowest_plasma_frequency_eV": 2.51, "highest_plasma_frequency_eV": 2.85, "resistivity_times_mean_free_path_along_best_axis_1e-16_ohm_m2": 22.3, "resistivity_times_mean_free_path_along_worst_axis_1e-16_ohm_m2": 32.0}, "structure": {"cell": {"a": 4.185, "c": 4.421}, "sites": [["Hf", "1a", 0, 0, 0], ["Ti", "2e", 0, 0.5, 0.5], ["Au", "1c", 0.5, 0.5, 0], ["C", "1b", 0, 0, 0.5]], "relaxed_in": "r²SCAN", "starting_structure": "a calculated one from the Alexandria database"}, "ground_state": {"method": "r²SCAN", "program": "dft", "energy_above_hull_meV_per_atom": 33, "magnetic_order": "none"}, "notes_on_the_results": {"notes": ["The plasma frequency is 2.85 eV in the ab plane and 2.51 along c, with a root mean square of 2.74. On their own k-mesh, these sums have 0.35 states per eV and atom at the Fermi level.", "The resistivity times λ is 22.3 × 10⁻¹⁶ Ω m² in the ab plane and 32.0 along c, with a harmonic mean of 24.8."]}, "run_times": {"this_property": ["r²SCAN single point with band energies, 4 runs (5 atoms, 588 k-points): from 10 s (bands at 100 k-points) to 15 s (bands at 320 k-points) on 4 vCPUs (AMD EPYC), summing to 50 s.", "r²SCAN single point with band energies (5 atoms, 588 k-points, bands at 612 k-points): 7 s on 16 vCPUs (AMD EPYC).", "BoltzTraP2, band interpolation and Boltzmann transport, 3 runs (5 atoms, 4 bands): from 2 s (100 irreducible k-points) to 5 s (612 irreducible k-points) on 4 vCPUs (AMD EPYC), summing to 10 s.", "Together these used 5.9 vCPU-minutes."]}}